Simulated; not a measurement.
{"formula": "Ru3AuAl4", "space_group": "Pmmm", "property": "orbital make-up of the electronic states", "method": {"name": "r²SCAN, with Löwdin's projections of the states", "program": "our DFT code", "known_error": "In our tests on 61 crystals, our DFT code and VASP agreed within 0.05 eV on a centre and 1 point on a share nine times in ten, but another choice of orbitals often changes a share by 10 to 60% of itself, and typically moves a centre by 0.1 eV, or by 0.3 for an early metal's d and 0.7 for a metal's p."}, "notes": ["Our DFT code projects the states on free atoms' orbitals, made orthogonal by Löwdin's method, and our own script averages over energy, so counts and shares are approximate.", "A shell's centre is the mean energy of the middle 80% of its filled states, over all its element's atoms, and its marks are the means around their 10% and 90% points. Its count includes its share of the bonds, so a formally empty shell has one too.", "Energies are from the Fermi level, and states are counted down to −12 eV, or −17 for Al 3p. A shell may have gaps between its marks, so its centre is a mean and needn't be a level. Weight in a distant band can pull a mark far out, and the centre too.", "Densities of states are of both spins, and are converged to about 5%, except beside narrow peaks and in dips. Those at the Fermi level are averaged over about 0.1 eV, so beside a steep edge they take in its tail.", "The rest of the states lies in shells that aren't named, such as most elements' outer s, or in no orbital, as between the atoms. Most metals' empty p shells aren't projected on, so their neighbours' counts and shares take in part of that weight.", "These states are calculated without spin–orbit coupling, which would split Au 5d."], "values": {"filled_shells": {"Ru 4d": {"electrons_per_atom": 7.7, "centre_eV": -2.31, "lower_mark_eV": -5.0, "upper_mark_eV": -0.8}, "Au 5d": {"electrons_per_atom": 9.5, "centre_eV": -6.29, "lower_mark_eV": -7.8, "upper_mark_eV": -3.7}, "Al 3p": {"electrons_per_atom": 2.1, "centre_eV": -4.24, "lower_mark_eV": -8.1, "upper_mark_eV": -1.3}}, "states_at_the_fermi_level_per_eV_per_atom": 0.19, "mean_states_per_eV_per_atom_in_ranges_from_the_fermi_level": {"−1.5 to 0 eV": 0.76, "−0.3 to 0 eV": 0.22, "0 to 0.3 eV": 0.17, "0 to 1.5 eV": 0.24}, "shares_at_the_fermi_level_percent": {"Ru 4d": 58, "Al 3p": 27, "Au 5d": 2, "the rest": 13}, "states_at_the_fermi_level_per_eV_per_atom_of_its_element": {"Ru 4d": 0.29, "Au 5d": 0.028, "Al 3p": 0.1}}, "structure": {"cell": {"a": 3.087, "b": 4.198, "c": 8.479}, "sites": [["Ru", "1a", 0, 0, 0], ["Ru", "2r", 0, 0.5, 0.2602], ["Au", "1c", 0, 0, 0.5], ["Al", "1f", 0.5, 0.5, 0], ["Al", "1h", 0.5, 0.5, 0.5], ["Al", "2s", 0.5, 0, 0.2315]], "relaxed_in": "r²SCAN", "starting_structure": "a calculated one from the Alexandria database"}, "ground_state": {"method": "r²SCAN", "program": "our DFT code", "energy_above_hull_meV_per_atom": 0, "magnetic_order": "none"}, "notes_on_the_results": {"notes": ["Within 1.5 eV of the Fermi level the density of states, per eV and atom and averaged over about 0.1 eV, is highest (1.15) at −1.20 eV. Within 1.5 eV of the Fermi level it is lowest (0.15) at +0.45 eV."]}, "run_times": {"this_property": ["Our DFT code, r²SCAN single point with density of states (8 atoms, 540 k-points, 2,688-point k-mesh for the density of states): 18 s on 16 vCPUs (AMD EPYC)."]}}